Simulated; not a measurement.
{"step": "CO2* → CO* + O*", "covered_by": "CO*, 4 in the cell, or 4.3 a nm²", "face": "NiAl(110)", "about": "Part of a network of reactions for the thermal atomic layer deposition of NiAl on itself. The slab was cut from the crystal at rev-vdW-DF2's lattice (a = 2.881 Å), and is 6.2 Å thick, with its lowest 50% of atoms held and Al and Ni outermost. In rev-vdW-DF2 it had the lowest surface energy of 8 endings of 5 low-index faces that aren't polar, each in its smallest cell, at chemical potentials midway between those of the film's equilibria with its two neighbouring solids. In rev-vdW-DF2's tests of this slab with Cl, CO and an adatom, a finer k-mesh than the energies' moved an energy of adsorption by up to 0.02 eV (1.2%), a wider cell (where the site was the same) by 0.01 eV (1.1%), and more held layers by 0.04 eV (2.9%), where the percentages are of those energies' mean size.", "method": "Plane-wave PAW DFT in our DFT code. rev-vdW-DF2 made the structures and vibrations, from starts that learned potentials proposed, and r²SCAN+rVV10, optB88-vdW and RPBE are single points on those structures. optB88-vdW is close kin to rev-vdW-DF2, so their agreement shows little. RPBE has no dispersion, so it binds large fragments too weakly, to the slab and to each other. A star marks what is adsorbed. Energies are electronic, with no zero-point energy unless they say so. PET-MAD ran with D3 dispersion. The slab is Al32Ni32, with its lowest 32 atoms held, in a cell of 0.94 nm² by 22.5 Å, with a dipole correction. Its k-mesh is 2×2 shifted for structures and 3×3 for energies, which are extrapolated from a Gaussian smearing of 0.2 eV. Each energy had a search for lower electronic states. rev-vdW-DF2's also tested for a magnet, and the other methods have spin only where it found one. In a bond or a structure the slab's atoms are marked (s) and the layer's (l), and z is from the slab's highest atom under the layer alone. Atoms count as bonded within 1.22 times the sum of their covalent radii plus 0.1 Å, and hollows of different stacking aren't told apart. Wavenumbers are with the slab held still, so by the reduced mass the stretch of a bond to one of its atoms is too low, by up to about half where that atom is much the lighter. The layer is held still too, so the stretch of a heavy atom's bond to one of its light atoms can be several times too low. The layer's copies are spectators, and whatever the equation names is added to them. Every structure has that same count, which stay whole on the slab but are arranged anew, and its energy is taken against the layer alone, as its own search arranged it, which needn't be the lowest way. What is added can squeeze the spectators into the rest of a small cell, which can cost more than on a wide face at this coverage. Only a metal atom that is added, bare or in a complex, may bond to spectators, and not if one of its ligands is their like. Any other bond to one counts as another species, and so as another step. Whether such a layer would form, or last at a process's temperature, isn't tested here. Each reactant and product is at its lowest found, in a cell of its own with the whole layer.", "the_layer_alone_in_rev-vdW-DF2": {"copies_by_their_bonds": {"C to 1 Ni": 4}}, "search": "The learned potential PET-MAD began 18 scans and 40 guesses with the bonds half made, tried tops in 112 further arrangements of the spectators, and refined the lowest. DFT tried 3 of its lowest paths, and a lower one may exist. Moves between sites, of the spectators too, are taken to be faster than the step.", "known_errors": ["Against 15 barriers of small molecules on Ru, Rh, Ir and NiAl, derived from measurements (three are those of functionals that match molecular beams, one of them RPBE), the mean absolute error was 0.41 eV (46% of the mean size) in rev-vdW-DF2, 0.50 (55%) in r²SCAN+rVV10, 0.35 (39%) in optB88-vdW and 0.16 (18%) in RPBE. On average rev-vdW-DF2 put the 7 from the gas 0.56 eV (77%) too low, the 5 splittings on the surface 0.29 eV (31%) too low and the 3 recombinations 0.28 eV (22%) too high. In rev-vdW-DF2, 29 differences between them of over 0.2 eV (0.87 on average) were 58% off, and 86% had the right sign. So rev-vdW-DF2 missed our pass mark (0.2 eV and 25%, with differences under 50% off and 85% right in sign). RPBE met it. Trends between faces are barely tested. No measured case had a halogen, a precursor or a large ligand, or was on Mo or a silicide.", "That check is of clean faces. Among spectators only two values were checked, water's binding among O on Ru and CO's barrier to burning among O on Rh (with 0.44 of a layer, against the measured 0.5), and the mean absolute error was 0.18 eV (20% of the mean size) in rev-vdW-DF2, 0.33 (37%) in r²SCAN+rVV10, 0.18 (21%) in optB88-vdW and 0.27 (30%) in RPBE. These are too few for a pass.", "A lower arrangement may exist. A fragment that is no step's reactant has seldom had such a start.", "Of 161 random states and tops on covered faces, a search twice as long from another seed found one lower by over 0.1 eV for 29 (18%), by 1.12 eV at most, and only a higher one for 25. It found one for 1 of the 2 that had none.", "In 14 random cases with no spin in the narrower cells, VASP's r²SCAN+rVV10 gave the saddles' heights over their two ends within 0.008 eV of this program's on average (1.0% of their mean size), and 0.04 eV at worst."], "outcome": "The top is a saddle that was converged on DFT's forces, with a negative curvature along its mode. DFT relaxations from its two sides gave the structures before and after it. Those could stop at 0.05 eV/Å, so either may be a shelf and no true minimum. The saddle's mode hardly changes the reacting O–C distance, so it's mainly another motion, such as a turn, a slide or an approach to the slab.", "top_above_the_reactants_eV": {"covered": {"rev-vdW-DF2": 0.49, "r²SCAN+rVV10": 0.52, "optB88-vdW": 0.49, "RPBE": 0.39, "range": "0.13 eV, 28% of their mean size (0.03 eV without RPBE)"}, "clean": {"rev-vdW-DF2": 0.67, "r²SCAN+rVV10": 0.74, "optB88-vdW": 0.64, "RPBE": 0.59}}, "top_above_the_free_molecule_eV": {"covered": {"rev-vdW-DF2": -0.25, "r²SCAN+rVV10": -0.39, "optB88-vdW": -0.31, "RPBE": 0.62, "range": "1.01 eV, 257% of their mean size (0.14 eV without RPBE)", "signs": "differ, but only by RPBE's"}, "clean": {"rev-vdW-DF2": -0.03, "r²SCAN+rVV10": -0.15, "optB88-vdW": -0.1, "RPBE": 0.78}}, "top_above_the_products_eV": {"covered": {"rev-vdW-DF2": 1.38, "r²SCAN+rVV10": 1.54, "optB88-vdW": 1.46, "RPBE": 1.38, "range": "0.16 eV, 11% of their mean size (0.16 eV without RPBE)"}, "clean": {"rev-vdW-DF2": 1.28, "r²SCAN+rVV10": 1.4, "optB88-vdW": 1.33, "RPBE": 1.35}}, "reaction_energy_eV": {"covered": {"rev-vdW-DF2": -0.89, "r²SCAN+rVV10": -1.02, "optB88-vdW": -0.97, "RPBE": -0.99, "range": "0.13 eV, 13% of their mean size (0.13 eV without RPBE)", "signs": "agree"}, "clean": {"rev-vdW-DF2": -0.61, "r²SCAN+rVV10": -0.66, "optB88-vdW": -0.69, "RPBE": -0.76}}, "rise_of_the_top_from_the_clean_face_eV": {"rev-vdW-DF2": -0.22, "r²SCAN+rVV10": -0.24, "optB88-vdW": -0.2, "RPBE": -0.15, "range": "0.09 eV, 44% of their mean size (0.04 eV without RPBE)", "signs": "agree"}, "rates": {"about": "By transition-state theory, at kT/h over the highest in free energy of the top and the two sides, with no tunnelling, diffusion or count of equivalent paths. Where two fragments meet, a constant is per site, and is to be multiplied by both coverages. The adsorbate's atoms vibrate harmonically on a rigid slab, with imaginary modes and those under 50 cm⁻¹ raised to that, which understates the entropy of what is loosely bound. They leave out the layer's own vibrations and the entropy of its arrangements.", "°C": [200, 300, 400], "forward": {"rev-vdW-DF2_zero_point_change_to_the_top_eV": -0.01, "rev-vdW-DF2_prefactor_over_the_top_at_300_°C_per_s": "7.1e+12", "log10_rate_constant_per_s": {"rev-vdW-DF2": [7.8, 8.7, 9.3], "r²SCAN+rVV10": [7.4, 8.3, 9.0], "optB88-vdW": [7.8, 8.7, 9.3], "RPBE": [8.8, 9.5, 10.0], "range": [1.4, 1.2, 1.0], "range_without_RPBE": [0.4, 0.4, 0.3]}}, "backward": {"rev-vdW-DF2_zero_point_change_to_the_top_eV": 0.0, "rev-vdW-DF2_prefactor_over_the_top_at_300_°C_per_s": "1.0e+12", "log10_rate_constant_per_s": {"rev-vdW-DF2": [-2.7, -0.2, 1.6], "r²SCAN+rVV10": [-4.5, -1.6, 0.4], "optB88-vdW": [-3.5, -0.8, 1.1], "RPBE": [-2.7, -0.2, 1.6], "range": [1.8, 1.4, 1.2], "range_without_RPBE": [1.8, 1.4, 1.2]}}, "from_the_gas": {"about": "Of an ideal gas that is trapped at every collision, and then either leaves or takes this step, on 15 sites a nm². It assumes a free way to where the path begins, which may be a ready hole in the layer, so the real chance may be orders of magnitude lower.", "collisions_per_site_and_s_at_10_Pa": [12000.0, 11000.0, 10000.0], "log10_chance_per_collision_if_the_way_in_is_free": {"rev-vdW-DF2": [-0.9, -1.3, -1.6], "r²SCAN+rVV10": [-0.1, -0.3, -0.6], "optB88-vdW": [-0.5, -0.9, -1.2], "RPBE": [-10.2, -9.0, -8.1], "range": [10.1, 8.7, 7.5], "range_without_RPBE": [0.8, 1.0, 1.0]}}}, "in_rev-vdW-DF2": {"apart": {"CO2*": "O to 1 Al (×2); C to 2 Al and 1 Ni", "CO*": "C to 1 Ni", "O*": "O to 2 Al and 1 Ni"}, "along_the_path": {"before": {"eV_against_the_top_on_the_structures_mesh": -0.09, "parting_O1–C2_Å": 1.33, "bonded": "O to 1 Al; C to 1 Al and 1 Ni"}, "top": {"eV_against_the_top_on_the_structures_mesh": 0.0, "parting_O1–C2_Å": 1.38, "bonded": "O to 1 Al; C to 1 Ni"}, "after": {"eV_against_the_top_on_the_structures_mesh": -1.29, "parting_O1–C2_Å": 3.08, "bonded": "O to 2 Al and 1 Ni; C to 1 Ni"}}, "at_the_top": {"bonds_to_the_slab_Å": {"O1–Al(s)": [1.87], "C2–Ni(s)": [1.93]}, "own_bonds_Å": {"O1–C2": 1.38, "C2–O3": 1.2}, "bader_charge_e": -1.12, "bader_charges_e": {"O1": -1.29, "C2": 1.27, "O3": -1.1}, "work_function_eV": {"the_layer_alone": 5.25, "with_it": 5.71}, "wavenumbers_cm-1": "101i 106 161 239 363 507 711 845 1683", "to_the_nearest_spectators_Å": ["C2–C(l) 3.05", "C2–C(l) 3.21", "O1–C(l) 3.24"], "structure_Å": "O1 0.00 0.00 1.56; C2 0.89 -1.05 1.61; O3 1.25 -1.56 2.63; Al(s) 0.39 0.94 -0.01; Ni(s) 1.36 -1.52 -0.21; C(l) 3.04 1.11 1.72; C(l) -0.53 -3.93 1.75; C(l) -0.48 3.20 1.75"}}, "notes": ["In RPBE the reactant lies above the free molecule at this structure, so barriers and rates from that state mean little there."], "doubts": ["The barrier to getting through the layer from the gas has no estimate here, and may be what limits this step."], "run_times": ["a search for a fragment's layers with the learned potential PET-MAD (104 atoms): 2,151 s on 16 vCPUs (AMD EPYC).", "anneals by molecular dynamics, and relaxations with a learned potential, and not DFT (72 atoms): 95 s on one shared H100.", "relaxations with a learned potential, and not DFT (72 atoms): 1 s on one shared H100.", "rev-vdW-DF2 relaxation of a slab in our DFT code, 5 runs (72 atoms): 40 to 196 s each on 16 vCPUs (AMD EPYC, Intel Xeon).", "rev-vdW-DF2 single point on a slab in our DFT code, with a search for lower electronic states, 3 runs (72 to 75 atoms): 16 to 177 s each on 16 vCPUs (AMD EPYC).", "a search for a fragment's poses with the learned potential PET-MAD (67 atoms): 356 s on 16 vCPUs (AMD EPYC).", "a search for a step's saddles with the learned potential PET-MAD, 2 runs (67 to 75 atoms): 773 to 1,637 s each on 16 vCPUs (AMD EPYC).", "a search for a fragment's poses among spectators with the learned potential PET-MAD (75 atoms): 168 s on 16 vCPUs (AMD EPYC).", "rev-vdW-DF2 search for a saddle and its ends in our DFT code, with the learned potential PET-MAD choosing the steps (75 atoms): 433 s on 16 vCPUs (AMD EPYC).", "r²SCAN+rVV10 single point on a slab in our DFT code, with a search for lower electronic states, 2 runs (72 to 75 atoms): 88 to 291 s each on 16 vCPUs (AMD EPYC, Intel Xeon).", "optB88-vdW single point on a slab in our DFT code, with a search for lower electronic states, 2 runs (72 to 75 atoms): 28 to 29 s each on 16 vCPUs (AMD EPYC).", "RPBE single point on a slab in our DFT code, with a search for lower electronic states, 2 runs (72 to 75 atoms): 15 to 30 s each on 16 vCPUs (AMD EPYC).", "rev-vdW-DF2 force constants of an adsorbate by finite differences in our DFT code (75 atoms): 390 s on 16 vCPUs (Intel Xeon)."]}